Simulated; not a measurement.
{"formula": "Rb2LiVS4", "space_group": "Fddd", "property": "infrared spectrum", "method": {"name": "r²SCAN+rVV10, from the harmonic vibrations at Γ and the Born charges, with the response to a field in r²SCAN", "program": "dft", "known_error": "In our tests of r²SCAN on 200 measured infrared and Raman lines of 41 crystals, half of the frequencies were within 1.6% and nine in ten within 7%, soft ones worst, but no intensity was compared with a measurement."}, "notes": ["By symmetry, the optical modes are 4Ag + 6B1g + 7B2g + 7B3g, seen in Raman spectra alone; 5B1u + 6B2u + 6B3u, seen in infrared spectra alone; and 4Au, seen in neither.", "Only a few kinds of bond are examined in naming a mode's motion, so it may also stretch others.", "The lines are at their harmonic, transverse frequencies. Stability away from Γ wasn't calculated. Intensities are areas, averaged over directions and for a mole of the formula as it's written. A relative one has the largest as 100, and is null where symmetry forbids the line. Brackets give the direction of the field that is absorbed. Only the main shares of the kinetic energy are given.", "The remaining notes are on the crystal's structure and ground state.", "The gap in r²SCAN+rVV10 is typically 20 to 30% too narrow, by our tests."], "caution": "Some of these results are doubtful; see the notes after them.", "values": {"infrared_active_lines": 17, "strongest_line_cm-1": 437, "its_intensity_km_per_mol": 940, "total_intensity_km_per_mol": 1756, "highest_polar_longitudinal_frequency_cm-1": 524, "lines": [{"frequency_cm-1": 12, "symmetry": "B3g", "relative_intensity": null, "raman_active": true, "kinetic_energy": "Rb 78%, S 22%"}, {"frequency_cm-1": 38, "symmetry": "B2g", "relative_intensity": null, "raman_active": true, "kinetic_energy": "S 46%, Rb 33%, V 19%", "motion": "shifts VS₄ groups"}, {"frequency_cm-1": 41, "symmetry": "B3g", "relative_intensity": null, "raman_active": true, "kinetic_energy": "S 49%, Rb 27%, V 21%", "motion": "shifts VS₄ groups"}, {"frequency_cm-1": 48, "symmetry": "B2g", "relative_intensity": null, "raman_active": true, "kinetic_energy": "Rb 97%"}, {"frequency_cm-1": 54, "symmetry": "B3u (∥ a)", "relative_intensity": 1, "raman_active": false, "kinetic_energy": "Rb 85%"}, {"frequency_cm-1": 54, "symmetry": "B2u (∥ b)", "relative_intensity": 0, "raman_active": false, "kinetic_energy": "Rb 90%"}, {"frequency_cm-1": 75, "symmetry": "B1g", "relative_intensity": null, "raman_active": true, "kinetic_energy": "Rb 72%, S 18%"}, {"frequency_cm-1": 81, "symmetry": "Ag", "relative_intensity": null, "raman_active": true, "kinetic_energy": "Rb 98%"}, {"frequency_cm-1": 86, "symmetry": "B3u (∥ a)", "relative_intensity": 0, "raman_active": false, "kinetic_energy": "S 97%", "motion": "turns VS₄ groups"}, {"frequency_cm-1": 87, "symmetry": "B1g", "relative_intensity": null, "raman_active": true, "kinetic_energy": "S 49%, Rb 28%, V 16%", "motion": "shifts VS₄ groups"}, {"frequency_cm-1": 89, "symmetry": "B3u (∥ a)", "relative_intensity": 4, "raman_active": false, "kinetic_energy": "Rb 64%, S 23%"}, {"frequency_cm-1": 91, "symmetry": "Au", "relative_intensity": null, "raman_active": false, "kinetic_energy": "Rb 99%"}, {"frequency_cm-1": 95, "symmetry": "B2u (∥ b)", "relative_intensity": 9, "raman_active": false, "kinetic_energy": "Rb 55%, S 33%"}, {"frequency_cm-1": 95, "symmetry": "B3g", "relative_intensity": null, "raman_active": true, "kinetic_energy": "Rb 67%, S 24%"}, {"frequency_cm-1": 96, "symmetry": "B2g", "relative_intensity": null, "raman_active": true, "kinetic_energy": "Rb 60%, S 30%"}, {"frequency_cm-1": 98, "symmetry": "B3g", "relative_intensity": null, "raman_active": true, "kinetic_energy": "S 72%, Rb 28%", "motion": "turns VS₄ groups"}, {"frequency_cm-1": 100, "symmetry": "B1u (∥ c)", "relative_intensity": 6, "raman_active": false, "kinetic_energy": "Rb 42%, S 41%"}, {"frequency_cm-1": 105, "symmetry": "B1g", "relative_intensity": null, "raman_active": true, "kinetic_energy": "S 87%", "motion": "turns VS₄ groups"}, {"frequency_cm-1": 107, "symmetry": "B1u (∥ c)", "relative_intensity": 2, "raman_active": false, "kinetic_energy": "S 79%", "motion": "turns VS₄ groups"}, {"frequency_cm-1": 128, "symmetry": "B2u (∥ b)", "relative_intensity": 0, "raman_active": false, "kinetic_energy": "S 84%", "motion": "turns VS₄ groups"}, {"frequency_cm-1": 130, "symmetry": "B2g", "relative_intensity": null, "raman_active": true, "kinetic_energy": "S 82%", "motion": "turns VS₄ groups"}, {"frequency_cm-1": 181, "symmetry": "Ag", "relative_intensity": null, "raman_active": true, "kinetic_energy": "S 98%", "motion": "bends VS₄ groups"}, {"frequency_cm-1": 182, "symmetry": "Au", "relative_intensity": null, "raman_active": false, "kinetic_energy": "S 99%", "motion": "bends VS₄ groups"}, {"frequency_cm-1": 195, "symmetry": "B1u (∥ c)", "relative_intensity": 0, "raman_active": false, "kinetic_energy": "S 79%, V 19%", "motion": "bends VS₄ groups"}, {"frequency_cm-1": 197, "symmetry": "B1g", "relative_intensity": null, "raman_active": true, "kinetic_energy": "S 77%, V 20%", "motion": "bends VS₄ groups"}, {"frequency_cm-1": 197, "symmetry": "B2u (∥ b)", "relative_intensity": 0, "raman_active": false, "kinetic_energy": "S 79%, V 18%", "motion": "bends VS₄ groups"}, {"frequency_cm-1": 202, "symmetry": "B2g", "relative_intensity": null, "raman_active": true, "kinetic_energy": "S 78%, V 20%", "motion": "bends VS₄ groups"}, {"frequency_cm-1": 231, "symmetry": "Ag", "relative_intensity": null, "raman_active": true, "kinetic_energy": "S 100%", "motion": "bends VS₄ groups"}, {"frequency_cm-1": 231, "symmetry": "Au", "relative_intensity": null, "raman_active": false, "kinetic_energy": "S 100%", "motion": "bends VS₄ groups"}, {"frequency_cm-1": 239, "symmetry": "B3u (∥ a)", "relative_intensity": 0, "raman_active": false, "kinetic_energy": "S 85%", "motion": "bends VS₄ groups"}, {"frequency_cm-1": 242, "symmetry": "B3g", "relative_intensity": null, "raman_active": true, "kinetic_energy": "S 84%, V 16%", "motion": "bends VS₄ groups"}, {"frequency_cm-1": 322, "symmetry": "B1g", "relative_intensity": null, "raman_active": true, "kinetic_energy": "Li 76%, S 20%"}, {"frequency_cm-1": 322, "symmetry": "B1u (∥ c)", "relative_intensity": 0, "raman_active": false, "kinetic_energy": "Li 77%, S 20%"}, {"frequency_cm-1": 342, "symmetry": "B2u (∥ b)", "relative_intensity": 0, "raman_active": false, "kinetic_energy": "Li 80%, S 15%"}, {"frequency_cm-1": 342, "symmetry": "B2g", "relative_intensity": null, "raman_active": true, "kinetic_energy": "Li 80%, S 16%"}, {"frequency_cm-1": 418, "symmetry": "Au", "relative_intensity": null, "raman_active": false, "kinetic_energy": "S 100%", "motion": "stretches V–S symmetrically"}, {"frequency_cm-1": 419, "symmetry": "Ag", "relative_intensity": null, "raman_active": true, "kinetic_energy": "S 100%", "motion": "stretches V–S symmetrically"}, {"frequency_cm-1": 437, "symmetry": "B3u (∥ a)", "relative_intensity": 100, "raman_active": false, "kinetic_energy": "Li 48%, S 30%, V 22%"}, {"frequency_cm-1": 440, "symmetry": "B3g", "relative_intensity": null, "raman_active": true, "kinetic_energy": "Li 51%, S 30%, V 20%"}, {"frequency_cm-1": 498, "symmetry": "B2u (∥ b)", "relative_intensity": 36, "raman_active": false, "kinetic_energy": "V 48%, S 45%", "motion": "stretches V–S antisymmetrically"}, {"frequency_cm-1": 502, "symmetry": "B1u (∥ c)", "relative_intensity": 27, "raman_active": false, "kinetic_energy": "V 48%, S 47%", "motion": "stretches V–S antisymmetrically"}, {"frequency_cm-1": 505, "symmetry": "B2g", "relative_intensity": null, "raman_active": true, "kinetic_energy": "V 47%, S 46%", "motion": "stretches V–S antisymmetrically"}, {"frequency_cm-1": 519, "symmetry": "B1g", "relative_intensity": null, "raman_active": true, "kinetic_energy": "S 49%, V 46%", "motion": "stretches V–S antisymmetrically"}, {"frequency_cm-1": 524, "symmetry": "B3u (∥ a)", "relative_intensity": 0, "raman_active": false, "kinetic_energy": "Li 48%, V 34%, S 18%"}, {"frequency_cm-1": 526, "symmetry": "B3g", "relative_intensity": null, "raman_active": true, "kinetic_energy": "Li 45%, V 35%, S 20%"}]}, "structure": {"origin_choice": 2, "cell": {"a": 5.786, "b": 13.011, "c": 23.057}, "sites": [["Rb", "16g", 0.125, 0.125, 0.4463], ["Li", "8a", 0.125, 0.125, 0.125], ["V", "8b", 0.125, 0.125, 0.625], ["S", "32h", 0.0923, 0.28, 0.9283]], "relaxed_in": "r²SCAN+rVV10", "starting_structure": "a measured one from the Crystallography Open Database"}, "ground_state": {"method": "r²SCAN+rVV10", "program": "dft", "energy_above_hull_meV_per_atom": 0, "magnetic_order": "none"}, "notes_on_the_results": {"notes": ["The Born charges, as means over directions and each element's atoms, are 1.25 for Rb, 0.69 for Li, 2.21 for V and −1.35 for S. A line's dipole needn't follow from the mean Born charges, since their principal values run from 0.24 to 1.59 for Li, from 1.72 to 2.81 for V and from −2.66 to −0.56 for S.", "The lowest vibration at Γ, at 12 cm⁻¹, is too near zero to tell whether the crystal would distort."]}, "run_times": {"this_property": ["r²SCAN+rVV10 finite-difference Γ-point phonons with their ground state (16 atoms, 40 k-points): 65 s on 16 vCPUs (AMD EPYC).", "r²SCAN DFPT permittivity and Born charges with their ground state (16 atoms, 40 k-points, further k-points of its own for the field's response): 22 s on 16 vCPUs (AMD EPYC).", "Together these used 23 vCPU-minutes."]}}